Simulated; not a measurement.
{"formula": "HoB2", "space_group": "P6/mmm", "property": "relaxed structure and ground state", "method": {"name": "RPBE", "program": "our DFT code", "in_general": "The crystal is relaxed with density functional theory in our DFT code, a plane-wave PAW code, using RPBE, a GGA functional, with spin. DFT starts from a learned potential's guess (PET-MAD or PET-OMat) where that lies near the starting structure, and from the starting structure too where the guess goes far. A few collinear magnetic orders are tried wherever a moment survives, and the relaxation keeps the starting symmetry unless such an order lowers it. All this is at 0 K, for perfectly ordered crystals, without zero-point energy, spin–orbit coupling, a Hubbard U or long-range dispersion forces.", "caveats": ["Holding 4f in the core can leave false steps in formation energy against La and Lu, which keep it in the valence. We haven't measured them in RPBE. A frozen 4f shell overstates the lanthanides' contraction. In our r²SCAN tests against measured cells, insulators' volumes were typically 2% too large with Pr or Nd and 1 to 2% too small with Dy to Tm, against 0.5% too large with Y, La or Lu.", "Our PAW files hold the 4f electrons of Ho in the core, as those of a trivalent ion, so its 4f moments and levels are left out unless a method treats that shell by name."]}, "notes": ["Ho is calculated as trivalent, with its 4f electrons held in the core, so their moment and levels are left out. Its PAW file is pslibrary's, regenerated by Quantum ESPRESSO 7.5's atomic code with an added f projector that was set by agreement with VASP.", "Holding 4f in the core can leave false steps in formation energy against La and Lu, which keep it in the valence. We haven't measured them in RPBE. A frozen 4f shell overstates the lanthanides' contraction. In our r²SCAN tests against measured cells, insulators' volumes were typically 2% too large with Pr or Nd and 1 to 2% too small with Dy to Tm, against 0.5% too large with Y, La or Lu."], "structure": {"cell": {"a": 3.304, "c": 3.857}, "sites": [["Ho", "1a", 0, 0, 0], ["B", "2d", "1/3", "2/3", 0.5]], "relaxed_in": "RPBE", "starting_structure": "a measured one from the Crystallography Open Database", "before_relaxation": {"space_group": "P6/mmm", "cell": {"a": 3.281, "c": 3.813}, "sites": [["Ho", "1a", 0, 0, 0], ["B", "2d", "1/3", "2/3", 0.5]]}}, "values": {"volume_Å3_per_atom": 12.15, "density_g_per_cm3": 8.5, "formation_energy_eV_per_atom": -0.573, "band_gap_eV": 0.0, "magnetic_order_without_4f_moments": "none"}, "measured": ["Measured at an unlisted temperature: a = 3.281 Å and c = 3.813 Å (Institute of Physics, Conference Series 37, 255, 1978; COD 1510717). The relaxed volume is 2.6% larger."], "notes_on_the_results": {"notes": ["Relaxed HoB₂: space group P6/mmm, 3 atoms in the primitive cell, 12.15 Å³ per atom, 8.50 g/cm³", "Neighbours: Ho has 12 B at 2.71 Å and 6 Ho at 3.30 Å. B has 3 B at 1.91 Å and 6 Ho at 2.71 Å.", "Formation energy: −0.573 eV per atom, from hcp Ho (space group P6_3/mmc) and α-rhombohedral B (space group R-3m).", "Magnetism: no moments. No lower state came from starting with parallel spins. Ho's 4f moment is left out, since its 4f electrons are held in the core.", "Band gap (RPBE): none, so it is a metal. The density of states at the Fermi level, averaged over about 0.1 eV, is 0.32 per eV per atom."]}, "run_times": {"this_calculation": ["Our DFT code, RPBE single point, 4 runs (3 atoms): from 1 s (294 k-points, spin-polarised) to 2 s (1,089 k-points, spin-polarised, light settings) on 4 vCPUs (AMD EPYC), summing to 5 s.", "Our DFT code, RPBE relaxation, 2 runs (3 atoms): 3 s (1,440 k-points, 6 steps) and 8 s (6,800 k-points, 5 steps) on 4 vCPUs (AMD EPYC).", "Our DFT code, RPBE single point with band energies (3 atoms, 1,440 k-points, bands at 414 k-points): 1 s on 4 vCPUs (AMD EPYC).", "Together these used 68 vCPU-seconds."]}}